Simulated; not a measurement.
{"formula": "BaAu4In", "space_group": "C2/m", "property": "relaxed structure and formation energy", "method": {"name": "r²SCAN", "program": "dft", "known_error": "On alloys and other crystals with few anions or none in our tests, it missed measured formation enthalpies by 0.05 eV per atom and volumes by 1.5% on average. Its competing phases and elements may have used any of our builds. Put on one zero, their energies agreed within 0.13 meV per atom in nine of ten, but about one magnetic run in fifty ended in another state."}, "notes": ["A learned potential took the relaxation's first steps, and DFT finished it. No distortion of lower symmetry was looked for, except any that an order of spins or orbitals brings, so the crystal may be unstable against one.", "The values with spin–orbit coupling rest on a further run, with no atom moved. All the others leave it out.", "The hull is built from a list of measured and predicted phases of these elements, in the same method. Most of those were relaxed by a learned potential and then loosely by DFT, which in a few left the potential's cell as it was.", "In our tests the cohesive energies of 22 transition metals missed by 0.4 eV per atom on average, and a compound carries its elements' errors in proportion.", "The states at the Fermi level are averaged over about 0.1 eV.", "A label such as Au1 counts that element's sites, in the structure's order.", "The formation energy is relative to bcc Ba, fcc Au and tetragonal In.", "Our list of phases has no other structure of this formula, so none was compared."], "values": {"formation_energy_eV_per_atom": -0.506, "energy_above_hull_meV_per_atom": 40, "cohesive_energy_eV_per_atom": 3.53, "band_gap_eV": 0.0, "states_at_fermi_level_per_eV_per_atom": 0.31, "unenhanced_sommerfeld_coefficient_mJ_per_K2_per_mol_of_atoms": 0.74, "density_g_per_cm3": 12.02, "volume_Å3_per_atom": 23.95, "magnetic_order": "none", "formation_energy_with_spin_orbit_eV_per_atom": -0.499, "band_gap_with_spin_orbit_eV": 0.0, "states_at_fermi_level_with_spin_orbit_per_eV_per_atom": 0.32, "dimensions_of_bonding": 3, "is_polar": false, "nearest_neighbours_Å": {"Au–In": 2.72, "Au–Au": 2.78, "Ba–Au": 3.24}, "neighbours": {"Ba": "12 Au at 3.24 to 3.83 Å and 3 In (1 at 3.76 and 2 at 3.89 Å)", "Au1": "5 Au (1 at 2.78, 2 at 2.84 and 2 at 3.00 Å), 2 In at 3.01 Å and 4 Ba (2 at 3.50 and 2 at 3.83 Å)", "Au2": "1 In at 2.72 Å, 5 Au (2 at 2.81, 2 at 2.84 and 1 at 2.95 Å) and 2 Ba at 3.24 and 3.38 Å", "Au3": "5 Au (4 at 2.81 to 3.00 and 1 at 3.47 Å), 2 In at 2.84 and 2.90 Å and 3 Ba (1 at 3.31, 1 at 3.34 and 1 at 3.68 Å)", "In": "7 Au at 2.72 to 3.01 Å, 1 In at 3.46 Å and 3 Ba (1 at 3.76 and 2 at 3.89 Å)"}, "lowest_mixture_of_other_formulas": [{"formula": "BaAu5In2", "space_group": "Pnma", "share_of_atoms": 0.667, "formation_energy_eV_per_atom": -0.493, "structure_is_by_analogy": true}, {"formula": "BaAu2", "space_group": "P6/mmm", "share_of_atoms": 0.167, "formation_energy_eV_per_atom": -0.816, "structure_is_from": "the Materials Project"}, {"formula": "BaAu5", "space_group": "P6/mmm", "share_of_atoms": 0.167, "formation_energy_eV_per_atom": -0.486, "structure_is_from": "the Materials Project"}], "energy_above_that_mixture_meV_per_atom": 40}, "structure": {"cell": {"a": 10.501, "b": 7.629, "c": 7.51, "beta": 107.13}, "sites": [["Ba", "4i", 0.1881, 0, 0.7725], ["Au", "4g", 0, 0.318, 0], ["Au", "4i", 0.1181, 0, 0.1655], ["Au", "8j", 0.1107, 0.2725, 0.4137], ["In", "4i", 0.3893, 0, 0.2776]], "relaxed_in": "r²SCAN", "before_relaxation": {"source": "a calculated one from the Alexandria database", "space_group": "C2/m", "cell": {"a": 10.716, "b": 7.744, "c": 7.53, "beta": 107.71}, "sites": [["Ba", "4i", 0.1864, 0, 0.7712], ["Au", "4g", 0, 0.3175, 0], ["Au", "4i", 0.1179, 0, 0.1684], ["Au", "8j", 0.1105, 0.2752, 0.4138], ["In", "4i", 0.3879, 0, 0.2748]]}}, "notes_on_the_results": {"notes": ["The relaxed crystal is itself among the listed phases, one from Alexandria.", "No lower state came from starting with parallel spins."]}, "run_times": {"relaxation_and_ground_state": ["The learned potential PET-MAD, first guess at the structure, which DFT may not use (12 atoms): 13 s on 4 vCPUs (AMD EPYC).", "r²SCAN single point, 2 runs (12 atoms): 15 s (30 k-points, spin-polarised) and 15 s (147 k-points, light settings) on 4 vCPUs (AMD EPYC).", "r²SCAN single point, 3 runs (12 atoms): from 12 s (147 k-points, spin-polarised, light settings) to 18 s (384 k-points) on 16 vCPUs (AMD EPYC), summing to 42 s.", "r²SCAN relaxation (12 atoms, 144 k-points, 5 steps): 11 s on 16 vCPUs (AMD EPYC).", "r²SCAN single point with band energies (12 atoms, 180 k-points, bands at 242 k-points): 24 s on 16 vCPUs (AMD EPYC).", "r²SCAN single point with density of states (12 atoms, 75 k-points, 600-point k-mesh for the density of states): 22 s on 16 vCPUs (AMD EPYC).", "r²SCAN+SOC single point with density of states (12 atoms, 75 k-points, 600-point k-mesh for the density of states): 68 s on 16 vCPUs (AMD EPYC).", "Together these used 47 vCPU-minutes."]}}